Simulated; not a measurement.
{"formula": "BaPdInGe2", "space_group": "I4mm", "property": "Bader charges", "method": {"name": "r²SCAN, with Bader's analysis of the density", "program": "our DFT code", "known_error": "In our tests on over 100 crystals, our DFT code's and VASP's mean charges of an element differed by 0.01 e in the median, and by about 0.3 e at most, in perchlorates, where our DFT code's match a calculation with all the electrons."}, "notes": ["A Bader charge is not an oxidation state: in a salt it's usually smaller, and in an alloy it also counts how the atoms share the space.", "Our own script averages the atoms' charges, and gives any maximum of the density on a bond between two like atoms of a non-metal or metalloid to those atoms.", "Electrons between the atoms, as in an electride, count as an atom's unless the density has a maximum there."], "structure": {"cell": {"a": 4.703, "c": 10.706}, "sites": [["Ba", "2a", 0, 0, 0], ["Pd", "2a", 0, 0, 0.3488], ["In", "2a", 0, 0, 0.6053], ["Ge", "4b", 0, 0.5, 0.2573]], "relaxed_in": "r²SCAN", "starting_structure": "a calculated one from the Open Quantum Materials Database"}, "values": {"mean_charges_e": {"Ba": 1.25, "Pd": -0.72, "In": 0.05, "Ge": -0.29}, "mean_basin_volumes_Å3": {"Ba": 26.2, "Pd": 22.6, "In": 24.4, "Ge": 22.6}}, "ground_state": {"method": "r²SCAN", "program": "our DFT code", "energy_above_hull_meV_per_atom": 51, "magnetic_order": "none"}, "run_times": {"this_property": ["Our DFT code, r²SCAN single point with Bader charges (5 atoms, 864 k-points): 25 s on 4 vCPUs (AMD EPYC)."]}}